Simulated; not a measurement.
{"formula": "C15H17FN2O5", "space_group": "P2_1", "property": "effective masses", "method": {"name": "r²SCAN+rVV10 without spin–orbit coupling or phonons, as the bare bands' conductivity masses, averaged over each edge's carriers at 300 K", "program": "The DFT code and BoltzTraP2 26.3.1"}, "notes": ["A carrier's mass is the harmonic mean over directions.", "The distance to the next band is the least at one k-point, among the states within 0.1 eV of the edge.", "A density-of-states mass gives the effective density of states at 300 K, and can lie under the conductivity mass where a band isn't parabolic.", "Values are capped at 50 mₑ. A heavier mass is only rough, and the interpolation's noise can make it far too light.", "The remaining notes are on the crystal's structure and ground state.", "In a crystal of molecules, the gap in r²SCAN+rVV10 was typically 35 to 45% narrower than by G₀W₀ in our tests."], "values": {"electron_mass_mₑ": 10, "electron_masses_by_direction_mₑ": {"along a": 4.3, "along b": 16, "normal to the ab plane": "over 50"}, "electron_density_of_states_mass_mₑ": 7.8, "effective_density_of_conduction_states_at_300_K_per_cm3": 5.5e+20, "conduction_bottom_at": "Γ", "distance_to_the_next_conduction_band_eV": 0.0, "hole_mass_mₑ": 9.3, "hole_masses_by_direction_mₑ": {"along b": 4.1, "along a": 13, "normal to the ab plane": "over 50"}, "hole_density_of_states_mass_mₑ": 6.7, "effective_density_of_valence_states_at_300_K_per_cm3": 4.4e+20, "valence_top_at": "Γ", "distance_to_the_next_valence_band_eV": 0.04}, "structure": {"cell": {"a": 6.111, "b": 8.772, "c": 13.764, "beta": 100.07}, "sites": [["C", "2a", 0.0128, 0, 0.3568], ["C", "2a", 0.0311, 0.5116, 0.1269], ["C", "2a", 0.041, 0.5289, 0.3275], ["C", "2a", 0.0594, 0.5518, 0.4363], ["C", "2a", 0.0865, 0.1315, 0.7361], ["C", "2a", 0.0911, 0.1244, 0.8372], ["C", "2a", 0.1379, 0.5753, 0.7285], ["C", "2a", 0.1553, 0.4056, 0.1874], ["C", "2a", 0.1597, 0.415, 0.2885], ["C", "2a", 0.2753, 0.6298, 0.4912], ["C", "2a", 0.3336, 0.6381, 0.6837], ["C", "2a", 0.3291, 0.544, 0.5891], ["C", "2a", 0.383, 0.8843, 0.1441], ["C", "2a", 0.4611, 0.6225, 0.9223], ["C", "2a", 0.4618, 0.5187, 0.8339], ["H", "2a", 0.0781, 0.1237, 0.5498], ["H", "2a", 0.0525, 0.6612, 0.7654], ["H", "2a", 0.1203, 0.9129, 0.3336], ["H", "2a", 0.1163, 0.0881, 0.399], ["H", "2a", 0.1807, 0.2189, 0.7062], ["H", "2a", 0.1843, 0.2068, 0.8863], ["H", "2a", 0.2481, 0.3179, 0.1571], ["H", "2a", 0.2575, 0.3334, 0.3367], ["H", "2a", 0.2519, 0.752, 0.4973], ["H", "2a", 0.2118, 0.9244, 0.1271], ["H", "2a", 0.3223, 0.7607, 0.669], ["H", "2a", 0.3508, 0.7198, 0.9022], ["H", "2a", 0.4046, 0.5597, 0.9817], ["H", "2a", 0.402, 0.8086, 0.2077], ["H", "2a", 0.3711, 0.1644, 0.0509], ["H", "2a", 0.4857, 0.4836, 0.5922], ["H", "2a", 0.4188, 0.8215, 0.0803], ["O", "2a", 0.0581, 0.4075, 0.4859], ["O", "2a", 0.2443, 0.4647, 0.7965], ["O", "2a", 0.4354, -0.0058, 0.562], ["O", "2a", 0.4702, 0.7131, 0.3715], ["O", "2a", 0.526, 0.6062, 0.7544], ["N", "2a", 0.148, 0.4312, 0.5876], ["N", "2a", 0.4545, 0.6118, 0.4306], ["F", "2a", 0.0299, 0.5045, 0.0287]], "relaxed_in": "r²SCAN+rVV10", "starting_structure": "a measured one from the Crystallography Open Database"}, "ground_state": {"method": "r²SCAN+rVV10", "program": "dft", "energy_above_hull_meV_per_atom": 368, "magnetic_order": "none"}, "notes_on_the_results": {"notes": ["Electrons, whose edge lies at Γ: 4.33 mₑ along a, 16.4 along b and 3500 normal to the ab plane, with a harmonic mean of 10.3. Their density-of-states mass, with all bands and valleys, is 7.84 mₑ. At the edge's own wavevector, the next band lies 0.07 eV higher. Among the states within 0.1 eV of the edge, that vertical distance falls to zero.", "Holes, whose edge lies at Γ: 4.08 mₑ along b, 12.8 along a and over 1500 normal to the ab plane, with a harmonic mean of 9.26. Their density-of-states mass, with all bands and valleys, is 6.70 mₑ. At the edge's own wavevector, the next band lies 0.26 eV lower. Among the states within 0.1 eV of the edge, that vertical distance falls to about 0.04 eV.", "The remaining notes are on the crystal's structure and ground state.", "Its volume ends 7% smaller than in the measured structure from which it began. The calculation leaves out thermal and zero-point expansion."], "on_the_method": {"known_error": "We have no test on crystals of molecules or on bands as narrow as its electrons' and holes', whose masses depend strongly on the functional, and whose real carriers often hop as small polarons."}}, "run_times": {"this_property": ["r²SCAN+rVV10 single point with band energies, 6 runs (80 atoms, 16 k-points): from 21 s (bands at 2 k-points) to 4.9 min (bands at 320 k-points) on 16 vCPUs (Intel Xeon), summing to 14 min.", "BoltzTraP2, band interpolation and Boltzmann transport (80 atoms, 4 bands, 214 irreducible k-points): 2 s on 4 vCPUs (AMD EPYC).", "Together these used 3.8 vCPU-hours."]}}